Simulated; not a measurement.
{"formula": "BaCuAl", "space_group": "P4/nmm", "property": "relaxed structure and formation energy", "method": {"name": "r²SCAN+rVV10", "program": "dft", "known_error": "On layered crystals in our tests, it missed measured formation enthalpies by 0.08 eV per atom and volumes by 1.9% on average. Its competing phases and elements may have used any of our builds. Put on one zero, their energies agreed within 0.13 meV per atom in nine of ten, but about one magnetic run in fifty ended in another state."}, "notes": ["The hull is built from a list of measured and predicted phases of these elements, in the same method. Most of those were relaxed by a learned potential and then loosely by DFT, which in a few left the potential's cell as it was.", "In our tests the cohesive energies of 22 transition metals missed by 0.4 eV per atom on average, and a compound carries its elements' errors in proportion.", "The states at the Fermi level are averaged over about 0.1 eV.", "The formation energy is relative to bcc Ba, fcc Cu and fcc Al.", "Our list of phases has no other structure of this formula, so none was compared."], "caution": "Some of these results are doubtful; see the notes after them.", "structure": {"origin_choice": 2, "cell": {"a": 4.201, "c": 9.759}, "sites": [["Ba", "2c", 0.25, 0.25, 0.2987], ["Cu", "2c", 0.25, 0.25, 0.8671], ["Al", "2a", 0.75, 0.25, 0]], "relaxed_in": "r²SCAN+rVV10", "before_relaxation": {"source": "a calculated one from the Alexandria database", "space_group": "P4/nmm", "origin_choice": 2, "cell": {"a": 4.268, "c": 9.612}, "sites": [["Ba", "2c", 0.25, 0.25, 0.3012], ["Cu", "2c", 0.25, 0.25, 0.8631], ["Al", "2a", 0.75, 0.25, 0]]}}, "values": {"formation_energy_eV_per_atom": -0.181, "energy_above_hull_meV_per_atom": 56, "cohesive_energy_eV_per_atom": 3.55, "band_gap_eV": 0.0, "states_at_fermi_level_per_eV_per_atom": 0.59, "unenhanced_sommerfeld_coefficient_mJ_per_K2_per_mol_of_atoms": 1.39, "density_g_per_cm3": 4.39, "volume_Å3_per_atom": 28.7, "magnetic_order": "ferromagnetic", "kind_of_order_is_decided_in_this_method": false, "net_moment_μB_per_formula_unit": 0.34, "dimensions_of_bonding": 2, "is_polar": false, "nearest_neighbours_Å": {"Cu–Al": 2.47, "Ba–Cu": 3.38}, "neighbours": {"Ba": "4 Cu at 3.38 Å, 4 Al at 3.59 Å and 4 Ba at 4.20 Å", "Cu": "4 Al at 2.47 Å and 4 Ba at 3.38 Å", "Al": "4 Cu at 2.47 Å, 4 Al at 2.97 Å and 4 Ba at 3.59 Å"}, "shortest_distances_of_other_pairs_Å": {"Cu–Cu": 3.94}, "lowest_mixture_of_other_formulas": [{"formula": "BaCu2Al3", "space_group": "Cmcm", "share_of_atoms": 0.5, "formation_energy_eV_per_atom": -0.336, "structure_is_from": "OQMD"}, {"formula": "BaCu2Al", "space_group": "R-3m", "share_of_atoms": 0.333, "formation_energy_eV_per_atom": -0.208, "structure_is_by_analogy": true}, {"formula": "Ba", "share_of_atoms": 0.167}], "energy_above_that_mixture_meV_per_atom": 56}, "notes_on_the_results": {"notes": ["DFT reaches this structure both by itself and after a learned potential has taken the relaxation's first steps. No distortion of lower symmetry was looked for, except any that an order of spins or orbitals brings, so the crystal may be unstable against one.", "The strongest bonds, judged by their lengths, form layers, and the shortest contact between those is Ba–Ba at 4.92 Å.", "The magnetic order is undecided, since no order with opposed spins was tried. DFT often gives a metal weak moments that the real one lacks, so this one's may not be real."]}, "run_times": {"relaxation_and_ground_state": ["The learned potential PET-MAD, first guess at the structure, which DFT may not use (6 atoms): 11 s on 4 vCPUs (AMD EPYC).", "r²SCAN+rVV10 single point, 6 runs (6 atoms): from 9 s (196 k-points, spin-polarised, light settings) to 12 s (196 k-points, light settings) on 4 vCPUs (AMD EPYC), summing to 62 s.", "r²SCAN+rVV10 relaxation, 2 runs (6 atoms, spin-polarised): 15 s (196 k-points, 6 steps) and 17 s (576 k-points, 5 steps) on 16 vCPUs (AMD EPYC).", "r²SCAN+rVV10 relaxation, 2 runs (6 atoms): 18 s (100 k-points, spin-polarised, 5 steps) and 31 s (256 k-points, 6 steps) on 4 vCPUs (AMD EPYC).", "r²SCAN+rVV10 single point with band energies (6 atoms, 576 k-points, bands at 144 k-points, spin-polarised): 15 s on 16 vCPUs (AMD EPYC).", "Together these used 21 vCPU-minutes."]}}